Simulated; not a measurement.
{"formula": "In3GaO6", "space_group": "Ia-3", "property": "surface energy and band edges", "of": {"face": "(3 3 2)", "terminations": ["O (out of In2O2), with half a plane of In2O2 at 0.43 Å, In4O6 (out of In4O8) at 0.95 Å and O at 1.15 Å beneath it as cut", "2 O (out of In4O8), with O at 0.44 Å, half a plane of In2O2 at 0.63 Å, 2 Ga at 0.84 Å, In2O (out of In2O2) at 1.08 Å and O at 1.23 Å beneath it as cut"]}, "method": {"name": "r²SCAN on a slab, with HSE06 for the band edges that are marked so", "program": "dft", "known_error": "In our tests on ten faces, ionisation energies were on average 0.4 eV off in HSE06 and 0.8 in r²SCAN, and up to 1.1 and 1.7 too low (MgO), and seven faces' affinities 0.3 and 0.4 eV off on average, and up to 0.9 and 1.2; the surface energy is untested."}, "notes": ["The band edges are the crystal's own, and leave out the face's states in the gap, which either side may hold.", "The cut isn't flat, but goes round some atoms.", "The cut breaks 11.7 In–O (2.13 to 2.22 Å) and 3.9 Ga–O (2.03 Å) bonds per nm², for the two new faces together.", "The slab's two sides differ, so its energy and stress are their means, and any pair of numbers is in the order of the terminations.", "The slab is bare and stoichiometric. A learned potential (PET-OMat) chose its cut and starting positions, from which r²SCAN relaxed it, with its middle held. A reconstruction may have been missed.", "The remaining notes are on the crystal's structure and ground state.", "The gap of an oxide of Zn, Cd, In or tetravalent Sn in r²SCAN is often half the real one."], "caution": "Some of these results are doubtful; see the notes after them.", "structure": {"cell": {"a": 9.935}, "sites": [["In", "24d", 0.2864, 0, 0.25], ["Ga", "8a", 0, 0, 0], ["O", "48e", 0.0868, 0.1331, 0.6291]], "relaxed_in": "r²SCAN", "starting_structure": "an ordered model of a disordered alloy, made by putting other elements into a structure from the Materials Project or the Crystallography Open Database and relaxing it with the learned potential PET-OMat", "slab": {"atoms": 320, "thickness_A": 16.9, "surface_cell": {"a": 14.05, "b": 16.48, "gamma": 90.0}}}, "values": {"mean_surface_energy_J_per_m2": 1.1, "ionisation_energy_eV": [6.73, 6.65], "electron_affinity_eV": [4.95, 4.87], "ionisation_energy_hse06_eV": [7.41, 7.3], "electron_affinity_hse06_eV": [4.66, 4.55], "filled_surface_states_above_valence_top_eV": 0.51, "mean_tensile_surface_stress_averaged_over_directions_N_per_m": 1.7, "outer_atoms_move_out_from_slab_middle_A": [{"O": -0.09}, {"O": -0.06}]}, "ground_state": {"method": "r²SCAN", "program": "dft", "energy_above_hull_meV_per_atom": 39, "magnetic_order": "none"}, "notes_on_the_results": {"notes": ["Relaxing moves O atoms by up to 1.4 Å, so the values are of a face that has rearranged, and may no longer end as it was cut.", "The remaining notes are on the crystal's structure and ground state.", "Another structure of this formula, one from Alexandria in space group R-3, lies 19 meV per atom below the crystal."]}, "run_times": {"this_property": ["The learned potential PET-OMat, first guess at the structure, which DFT may not use (40 atoms): 7 s on 4 vCPUs (AMD EPYC).", "The learned potential PET-OMat, screening and relaxations of candidate slabs, 5 runs: from 10 s (at most 128 atoms) to 5.3 min (at most 200 atoms, 6 faces) on 16 vCPUs (Intel Xeon), summing to 14 min.", "r²SCAN relaxation in a fixed cell, 6 runs (cell with vacuum, 5 steps): from 37 s (80 atoms, 4 k-points) to 6.2 min (320 atoms, 2 k-points) on 16 vCPUs (AMD EPYC), summing to 14 min.", "r²SCAN single point, 13 runs: from 19 s (40 atoms, 36 k-points) to 7.1 min (320 atoms, 4 k-points, cell with vacuum) on 16 vCPUs (AMD EPYC), summing to 27 min.", "r²SCAN single point, 2 runs (40 atoms): 35 s (48 k-points) and 36 s (36 k-points) on 4 vCPUs (AMD EPYC).", "r²SCAN single point (320 atoms, 16 k-points, cell with vacuum): 32 min on 32 vCPUs (Intel Xeon).", "r²SCAN single point with band energies, 3 runs (cell with vacuum): from 2.7 min (240 atoms, 4 k-points, bands at 6 k-points) to 17 min (320 atoms, 4 k-points, bands at 14 k-points) on 16 vCPUs (AMD EPYC), summing to 23 min.", "r²SCAN single point with band energies (40 atoms, 3×3×3 k-mesh, bands at 1 k-point): 12 s on 4 vCPUs (AMD EPYC).", "HSE06 single point with band energies (40 atoms, 3×3×3 k-mesh, bands at 2 k-points): 55 s on 16 vCPUs (AMD EPYC).", "HSE06 single point, 2 runs (cell with vacuum): 12 min (160 atoms, 1 k-point) and 40 min (80 atoms, 4 k-points) on 16 vCPUs (AMD EPYC).", "HSE06 single point (200 atoms, 1 k-point, cell with vacuum): 12 min on 32 vCPUs (AMD EPYC).", "Together these used 58 vCPU-hours.", "These runs were for 3 cuts of its faces together."]}}